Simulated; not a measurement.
{"formula": "RbYS4", "space_group": "P4/nbm", "property": "phonon spectrum", "method": {"name": "harmonic phonons by finite displacements in r²SCAN", "program": "The DFT code for the forces and phonopy 4.13 for the interpolation, with our own scripts for the force constants and sums", "known_error": "In our tests of r²SCAN on insulators without moments, the highest optical frequency at Γ, without any longitudinal shift, was typically 1.3% from the measured one (91 crystals) and the entropy at 298 K 1.2% (62), with nine in ten within about 6 and 4%, but one soft polar mode was 30% too low."}, "notes": ["The force constants are from frozen waves at 6 distinct wavevectors, on a superlattice that is at least 11 Å across.", "The LO–TO splitting is from Born charges and ε∞ found by perturbation theory with r²SCAN.", "The sums over the modes are given whether or not the crystal survives to each temperature, and leave out anharmonicity and thermal expansion.", "An instability between the calculated wavevectors could be missed, as could a weak one to a uniform strain.", "The Debye temperature is that of a Debye spectrum with the same mean frequency, and can lie far from the usual one, which rests on the sound waves.", "The dispersion's lines are in the reciprocal axes of the conventional cell, and run from Γ up to the wave that doubles the primitive cell. A point with * is interpolated, which is least sure for the lowest branches, and can make a real mode imaginary. At ζ = 0 the longitudinal modes have their shift for that direction.", "The remaining notes are on the crystal's structure and ground state.", "The gap in r²SCAN is typically 20 to 30% too narrow, by our tests."], "values": {"has_imaginary_modes": false, "highest_frequency_cm-1": 486, "optical_frequencies_at_gamma_cm-1": [63, 63, 69, 69, 83, 90, 118, 122, 122, 150, 159, 159, 172, 172, 182, 197, 204, 204, 208, 213, 214, 214, 224, 224, 230, 230, 231, 260, 274, 468, 472, 483, 486], "frequencies_at_zone_boundary_cm-1": {"Z": [34, 34, 51, 51, 70, 70, 73, 89, 89, 108, 121, 121, 152, 160, 160, 172, 172, 182, 196, 204, 204, 208, 215, 215, 220, 224, 224, 230, 230, 256, 260, 273, 468, 472, 483, 486], "M": [48, 48, 74, 74, 82, 82, 106, 106, 110, 110, 120, 120, 126, 126, 148, 148, 159, 159, 213, 213, 218, 218, 222, 222, 225, 225, 229, 229, 236, 236, 249, 249, 475, 475, 477, 477], "A": [50, 50, 80, 80, 90, 90, 105, 105, 110, 110, 113, 113, 126, 126, 147, 147, 159, 159, 212, 212, 218, 218, 220, 220, 226, 226, 229, 229, 237, 237, 249, 249, 475, 475, 477, 477], "R": [59, 59, 63, 63, 86, 86, 95, 95, 110, 110, 133, 133, 152, 152, 160, 160, 183, 183, 189, 189, 198, 198, 217, 217, 217, 217, 229, 229, 249, 249, 250, 250, 477, 477, 479, 479], "X": [61, 61, 68, 68, 68, 68, 107, 107, 110, 110, 128, 128, 152, 152, 159, 159, 178, 178, 190, 190, 198, 198, 217, 217, 219, 219, 229, 229, 250, 250, 252, 252, 477, 477, 479, 479]}, "dispersion_cm-1": {"(ζ, 0, 0)": {"ζ = 0": [0, 0, 0, 63, 66, 69, 69, 83, 90, 118, 122, 122, 150, 159, 159, 172, 182, 182, 197, 204, 204, 208, 213, 214, 215, 224, 230, 230, 231, 260, 265, 274, 468, 472, 483, 486], "ζ = 1/4*": [25, 47, 58, 67, 69, 74, 84, 87, 100, 111, 124, 126, 143, 158, 164, 169, 172, 188, 197, 198, 202, 206, 214, 214, 222, 226, 227, 228, 230, 250, 259, 270, 471, 474, 482, 483], "ζ = 1/2": [61, 61, 68, 68, 68, 68, 107, 107, 110, 110, 128, 128, 152, 152, 159, 159, 178, 178, 190, 190, 198, 198, 217, 217, 219, 219, 229, 229, 250, 250, 252, 252, 477, 477, 479, 479]}, "(ζ, ζ, 0)": {"ζ = 0": [0, 0, 0, 63, 66, 69, 69, 83, 90, 118, 122, 122, 150, 159, 159, 172, 182, 182, 197, 204, 204, 208, 213, 214, 215, 224, 230, 230, 231, 260, 265, 274, 468, 472, 483, 486], "ζ = 1/4*": [41, 46, 61, 69, 71, 72, 86, 107, 110, 114, 119, 135, 141, 144, 146, 165, 166, 181, 198, 203, 205, 209, 211, 220, 220, 222, 231, 231, 235, 254, 254, 256, 472, 475, 481, 481], "ζ = 1/2": [48, 48, 74, 74, 82, 82, 106, 106, 110, 110, 120, 120, 126, 126, 148, 148, 159, 159, 213, 213, 218, 218, 222, 222, 225, 225, 229, 229, 236, 236, 249, 249, 475, 475, 477, 477]}, "(0, 0, ζ)": {"ζ = 0": [0, 0, 0, 63, 63, 69, 69, 83, 90, 122, 122, 140, 150, 159, 159, 172, 172, 182, 197, 204, 204, 208, 213, 214, 214, 224, 224, 230, 230, 257, 260, 274, 468, 472, 483, 486], "ζ = 1/4*": [21, 21, 45, 59, 59, 70, 70, 85, 90, 121, 121, 127, 151, 159, 159, 172, 172, 182, 196, 204, 204, 208, 215, 215, 217, 224, 224, 230, 230, 256, 260, 273, 468, 472, 483, 486], "ζ = 1/2": [34, 34, 51, 51, 70, 70, 73, 89, 89, 108, 121, 121, 152, 160, 160, 172, 172, 182, 196, 204, 204, 208, 215, 215, 220, 224, 224, 230, 230, 256, 260, 273, 468, 472, 483, 486]}}, "density_of_states": {"bin_width_cm-1": 25, "percent_of_modes": [0, 2, 11, 7, 9, 9, 9, 6, 18, 12, 5, 0, 0, 0, 0, 0, 0, 0, 3, 8]}, "mean_frequency_cm-1": 196, "mean_frequency_by_element_cm-1": {"Rb": 75, "Y": 150, "S": 237}, "debye_temperature_of_the_mean_frequency_K": 375, "widest_gap_cm-1": 194, "branch_groups": [{"branches": 32, "range_cm-1": [0, 274], "kinetic_energy_percent": {"S": 63, "Rb": 19, "Y": 19}}, {"branches": 4, "range_cm-1": [468, 486], "kinetic_energy_percent": {"S": 100}}], "zero_point_energy_meV_per_atom": 36.4, "vibrational_free_energy_meV_per_atom": {"50 K": 36, "100 K": 32, "200 K": 14, "298 K": -14, "600 K": -143, "1000 K": -372}, "vibrational_entropy_J_per_K_mol_atoms": {"50 K": 3.5, "100 K": 10.8, "200 K": 23.2, "298 K": 31.9, "600 K": 48.5, "1000 K": 61.1}, "isochoric_heat_capacity_J_per_K_mol_atoms": {"50 K": 6.7, "100 K": 14.5, "200 K": 20.7, "298 K": 22.8, "600 K": 24.3, "1000 K": 24.7}, "isochoric_specific_heat_at_298_K_J_per_g_K": 0.451, "mean_on_site_force_constant_N_per_m": {"Rb": 31, "Y": 137, "S": 132}, "rms_displacement_along_one_axis_at_298_K_Å": {"Rb": 0.143, "Y": 0.092, "S": 0.102}, "rms_displacement_along_one_axis_at_0_K_Å": {"Rb": 0.054, "Y": 0.04, "S": 0.053}, "rms_displacement_by_axis_at_298_K_Å": {"Rb": {"c": 0.12, "perpendicular to c": 0.153}, "Y": {"c": 0.106, "perpendicular to c": 0.084}, "S": {"c": 0.114, "perpendicular to c": 0.096}}}, "structure": {"origin_choice": 2, "cell": {"a": 5.955, "c": 8.25}, "sites": [["Rb", "2a", 0.25, 0.25, 0], ["Y", "2b", 0.25, 0.25, 0.5], ["S", "8m", 0.125, 0.875, 0.3035]], "relaxed_in": "r²SCAN", "starting_structure": "a calculated one, made by putting other elements into a structure from the Materials Project or the Crystallography Open Database and relaxing it with the learned potential PET-OMat"}, "ground_state": {"method": "r²SCAN", "program": "dft", "energy_above_hull_meV_per_atom": 12, "magnetic_order": "none"}, "notes_on_the_results": {"notes": ["The optical frequencies at Γ are without the shift of the longitudinal modes, which takes none above the highest.", "The zone's boundary is listed only where a wave doubles the cell. The softest mode there has 56% of its kinetic energy on S and 44% on Y, and moves the atoms mostly perpendicular to c."]}, "run_times": {"this_property": ["r²SCAN single point (12 atoms, 128 k-points): 5 s on 4 vCPUs (AMD EPYC).", "r²SCAN single point, 27 runs: from 6 s (12 atoms, 128 k-points) to 37 s (24 atoms, 64 k-points) on 16 vCPUs, summing to 7.8 min.", "r²SCAN DFPT permittivity and Born charges with their ground state (12 atoms, 64 k-points, further k-points of its own for the field's response): 15 s on 16 vCPUs (Intel Xeon).", "phonopy, phonon spectrum and thermal properties from given force constants (12 atoms): 4 s on 4 vCPUs (Intel Xeon).", "phonopy, phonon density of states from given force constants (12 atoms): 2 s on 4 vCPUs (Intel Xeon).", "phonopy, phonon dispersion from given force constants (12 atoms): 1 s on 4 vCPUs (Intel Xeon).", "Together these used 2.2 vCPU-hours."]}}